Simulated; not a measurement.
{"formula": "MgZr3", "space_group": "Pmmn", "property": "Bader charges", "method": {"name": "r²SCAN, with Bader's analysis of the density", "program": "our DFT code", "known_error": "In our tests on over 100 crystals, our DFT code's and VASP's mean charges of an element differed by 0.01 e in the median, and by about 0.3 e at most, in perchlorates, where our DFT code's match a calculation with all the electrons."}, "notes": ["Sites are numbered by element in the order of the structure's list, and are given only where an element's atoms differ by 0.05 e or more.", "A Bader charge is not an oxidation state: in a salt it's usually smaller, and in an alloy it also counts how the atoms share the space.", "Our own script averages the atoms' charges, and gives any maximum of the density on a bond between two like atoms of a non-metal or metalloid to those atoms.", "Electrons between the atoms, as in an electride, count as an atom's unless the density has a maximum there."], "caution": "The crystal's structure or ground state is in some doubt; see the notes after the results.", "values": {"mean_charges_e": {"Mg": 1.4, "Zr": -0.47}, "charges_of_unlike_sites_e": {"Zr1": -0.53, "Zr2": -0.43}, "mean_basin_volumes_Å3": {"Mg": 6.9, "Zr": 28.0}}, "structure": {"origin_choice": 2, "cell": {"a": 5.186, "b": 6.271, "c": 5.59}, "sites": [["Mg", "2a", 0.25, 0.25, 0.163], ["Zr", "2b", 0.25, 0.75, 0.1548], ["Zr", "4e", 0.25, 0.5021, 0.6598]], "relaxed_in": "r²SCAN", "starting_structure": "a calculated one from the Open Quantum Materials Database"}, "ground_state": {"method": "r²SCAN", "program": "our DFT code", "energy_above_hull_meV_per_atom": 63, "magnetic_order": "none"}, "notes_on_the_results": {"notes": ["The remaining notes are on the crystal's structure and ground state.", "Another structure of this formula, one from Alexandria in space group P4/mmm, lies 29 meV per atom below the crystal."]}, "run_times": {"this_property": ["Our DFT code, r²SCAN single point with Bader charges (8 atoms, 504 k-points): 39 s on 4 vCPUs (Intel Xeon)."]}}